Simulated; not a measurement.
{"formula": "Cu2BeSnTe4", "space_group": "I-4", "property": "refractive index and optical absorption", "method": {"name": "r²SCAN+rVV10 by independent particles, moved to HSE06's gap, without excitons, local fields, phonons or spin–orbit coupling", "program": "dft", "known_error": "In our tests on 54 crystals with direct gaps over 1.2 eV, it missed the refractive index measured below the gap by 3% on average, while Abbe numbers were about a quarter too high, and absorption near the edge was often only half the measured."}, "notes": ["The onsets share the error of HSE06's gap. In our tests on 80 compounds of Cu or Ag, HSE06 missed the measured gap by 0.35 eV on average, and was usually too narrow.", "The remaining notes are on the crystal's structure and ground state.", "The ground state's two gaps alone don't show whether spin–orbit coupling has inverted the bands.", "r²SCAN+rVV10 puts Cu's and Ag's filled d levels too high, so such a compound's gap is typically 0.6 to 1.1 eV too narrow, and can close.", "With spin–orbit coupling a gap in r²SCAN+rVV10 is usually too narrow, unless the bands are inverted, so it needn't be nearer the real one than the gap without."], "caution": "Some of these results are doubtful; see the notes after them.", "values": {"refractive_index_at_long_wavelengths": 3.39, "electronic_permittivity": 11.5, "refractive_index_at_589_nm": 2.94, "refractive_index_at_589_nm_by_polarisation": {"across c": 2.97, "along c": 2.88}, "birefringence_at_long_wavelengths": 0.033, "birefringence_at_589_nm": 0.091, "abbe_number": null, "onset_of_direct_absorption_at_1_per_μm_eV": 1.03, "onset_above_band_gap_eV": 0.27, "onset_of_direct_absorption_at_10_per_μm_eV": 1.56, "direct_absorption_at_589_nm_per_μm": 31, "efficiency_of_an_ideal_solar_cell_0.5_μm_thick_by_direct_absorption_percent": 20.2}, "structure": {"cell": {"a": 5.992, "c": 11.876}, "sites": [["Cu", "2a", 0, 0, 0], ["Cu", "2c", 0, 0.5, 0.25], ["Be", "2b", 0, 0, 0.5], ["Sn", "2d", 0, 0.5, 0.75], ["Te", "8g", 0.2251, 0.2591, 0.3866]], "relaxed_in": "r²SCAN+rVV10", "starting_structure": "a calculated one, made by putting other elements into a structure from the Materials Project or the Crystallography Open Database and relaxing it with the learned potential PET-OMat"}, "ground_state": {"method": "r²SCAN+rVV10", "program": "dft", "energy_above_hull_meV_per_atom": 16, "magnetic_order": "none"}, "notes_on_the_results": {"notes": ["Every transition is moved up by 0.51 eV, which makes the least direct gap 0.99 eV, as in HSE06. The band gap in HSE06 is 0.76 eV, and without phonons nothing is absorbed between the two.", "The transition across r²SCAN+rVV10's least direct gap, at Γ, is allowed: its Kane energy 2|p|²/m is 3.5 eV, as a mean over polarisations (5.3 across c and 0.00 along c). That is summed over the 2 transitions within about 0.03 eV of the lowest. Another strong transition lies only 0.07 eV higher, and isn't counted.", "The polarisations' onsets lie close together: their spread, from where one reaches 1 per μm to where all do, is 0.08 eV.", "Up to 8 eV, the mean ε₂, smoothed, has peaks of 12 at 1.9 eV, 9.9 at 3.5 eV, 13 at 4.6 eV and 11 at 6.2 eV.", "Light of 589 nm lies above the direct gap, so the index there is the real part of a complex one, which we haven't tested and which can change fast with the wavelength. The mean index doesn't rise from 656 nm to 486, where it is 3.84 and 2.94, so it has no Abbe number.", "Sunlight (AM1.5G) offers 57.2 mA/cm² above the band gap of 0.76 eV, of which a film 500 nm thick on a mirror, with no reflection at its front, absorbs 46.4. With only the radiative loss of a perfect absorber with that gap, a film's efficiency would be 20.2%. That is as uncertain as the absorption near the edge.", "The shift exceeds the gap that it corrects, so the strength of the absorption near the edge is uncertain.", "Spin–orbit coupling, which is left out, narrows the least direct gap by 0.25 eV, and may move the onsets by as much. A solar cell's efficiency could be far from this one."]}, "run_times": {"this_property": ["HSE06 single point with band energies, 2 runs (8 atoms, 75 k-points): 68 s (bands at 2 k-points) and 77 s (bands at 3 k-points) on 16 vCPUs.", "HSE06 single point (8 atoms, 75 k-points): 32 s on 16 vCPUs (AMD EPYC).", "r²SCAN+rVV10 single point with independent-particle optics, 2 runs (8 atoms, 144 k-points): 42 s (1 k-point for the optics, 11 empty bands) and 5.2 min (39 empty bands) on 4 vCPUs (AMD EPYC).", "Together these used 71 vCPU-minutes."]}}